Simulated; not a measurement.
{"formula": "Eu3Ge2As4", "space_group": "P2_1/c", "property": "orbital make-up of the electronic states", "method": {"name": "r²SCAN+rVV10, with Löwdin's projections of the states", "program": "our DFT code", "known_error": "In our tests on 61 crystals, our DFT code and VASP agreed within 0.05 eV on a centre and 1 point on a share nine times in ten, but another choice of orbitals often changes a share by 10 to 60% of itself, and typically moves a centre by 0.1 eV, or by 0.3 for an early metal's d and 0.7 for a metal's p."}, "notes": ["Our DFT code projects the states on free atoms' orbitals, made orthogonal by Löwdin's method, and our own script averages over energy, so counts and shares are approximate.", "A shell's centre is the mean energy of the middle 80% of its filled states, over all its element's atoms, and its marks are the means around their 10% and 90% points. Its count includes its share of the bonds, so a formally empty shell has one too.", "Energies are from the Fermi level, and states are counted down to −12 eV, or −17 for Eu 5d, Ge 4s, Ge 4p, As 4s and As 4p. A shell may have gaps between its marks, so its centre is a mean and needn't be a level. Weight in a distant band can pull a mark far out, and the centre too.", "Densities of states are of both spins, and are converged to about 5%, except beside narrow peaks and in dips. Those at the Fermi level are averaged over about 0.1 eV, so beside a steep edge they take in its tail.", "The rest of the states lies in shells that aren't named, such as most elements' outer s, or in no orbital, as between the atoms. Most metals' empty p shells aren't projected on, so their neighbours' counts and shares take in part of that weight.", "The d shell of Eu is wide enough to take in part of the neighbours' states, so its weight in the filled states and at the Fermi level can be too high.", "These states are calculated without spin–orbit coupling, which would split Eu 4f.", "The remaining notes are on the crystal's structure and ground state.", "r²SCAN can make the volume of a compound of divalent Eu 5% too small."], "caution": "The crystal's structure or ground state is in some doubt; see the notes after the results.", "structure": {"cell": {"a": 7.407, "b": 17.905, "c": 7.37, "beta": 111.22}, "sites": [["Eu", "4e", 0.2271, 0.1848, 0.0111], ["Eu", "4e", 0.2519, 0.0621, 0.5086], ["Eu", "4e", 0.2584, 0.5607, 0.4997], ["Ge", "4e", 0.2065, 0.6266, 0.0352], ["Ge", "4e", 0.3154, 0.7413, 0.9228], ["As", "4e", 0.0036, 0.5598, 0.7474], ["As", "4e", 0.0252, 0.687, 0.2288], ["As", "4e", 0.4917, 0.1934, 0.7672], ["As", "4e", 0.4976, 0.0646, 0.2549]], "relaxed_in": "r²SCAN+rVV10", "starting_structure": "a calculated one from the Materials Project"}, "values": {"filled_shells": {"Eu 5d": {"electrons_per_atom": 1.5, "centre_eV": null, "lower_mark_eV": null, "upper_mark_eV": -1.1}, "Eu 4f": {"electrons_per_atom": 6.8, "centre_eV": -0.29, "lower_mark_eV": -0.4, "upper_mark_eV": -0.2}, "Ge 4s": {"electrons_per_atom": 1.3, "centre_eV": -9.67, "lower_mark_eV": -13.2, "upper_mark_eV": -5.0}, "Ge 4p": {"electrons_per_atom": 2.4, "centre_eV": null, "lower_mark_eV": null, "upper_mark_eV": -2.4}, "As 4s": {"electrons_per_atom": 1.5, "centre_eV": -10.99, "lower_mark_eV": -12.7, "upper_mark_eV": -7.2}, "As 4p": {"electrons_per_atom": 3.7, "centre_eV": -2.88, "lower_mark_eV": -5.6, "upper_mark_eV": -1.6}}, "states_at_the_fermi_level_per_eV_per_atom": 0.4, "mean_states_per_eV_per_atom_in_ranges_from_the_fermi_level": {"−1.5 to 0 eV": 1.63, "−0.3 to 0 eV": 4.48, "0 to 0.3 eV": 0.21, "0 to 1.5 eV": 0.37}, "shares_at_the_fermi_level_percent": {"Eu 4f": 76, "Eu 5d": 10, "As 4p": 9, "Ge 4p": 2, "Ge 4s": 2, "As 4s": 1, "the rest": 1}, "states_at_the_fermi_level_per_eV_per_atom_of_its_element": {"Eu 5d": 0.12, "Eu 4f": 0.91, "Ge 4s": 0.031, "Ge 4p": 0.034, "As 4s": 0.005, "As 4p": 0.078}}, "ground_state": {"method": "r²SCAN+rVV10", "program": "our DFT code", "energy_above_hull_meV_per_atom": 0, "magnetic_order": "ferromagnetic", "kind_of_order_is_decided_in_this_method": false}, "notes_on_the_results": {"notes": ["Part of Eu 5d lies far down, among the s bands, which pull its lower mark down to −11.4 eV, and can pull its centre too, which comes out at −3.89 eV, so neither is given as a value.", "Part of Ge 4p lies far down, among the s bands, which pull its lower mark down to −11.3 eV, and can pull its centre too, which comes out at −5.03 eV, so neither is given as a value.", "Within 1.5 eV of the Fermi level the density of states, per eV and atom and averaged over about 0.1 eV, is highest (8.99) at −0.30 eV. It stays above half of that from −0.42 to −0.18 eV. Within 1.5 eV of the Fermi level it is lowest (0.003) at −0.85 eV.", "The remaining notes are on the crystal's structure and ground state.", "The magnetic order is undecided, since the lowest states are too close to rank with confidence.", "r²SCAN puts europium's filled 4f states too high, which often closes a gap, and then makes its magnetic order unreliable. In that functional the crystal's electrons nearly fill whole bands, so the real one may well be a semiconductor.", "r²SCAN+rVV10 can choose the wrong magnetic order in a metal."]}, "run_times": {"this_property": ["Our DFT code, r²SCAN+rVV10 single point with density of states (36 atoms, 75 k-points, 400-point k-mesh for the density of states, spin-polarised): 31 min on 16 vCPUs (Intel Xeon)."]}}